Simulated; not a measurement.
{"formula": "Ba2GaSnAs", "space_group": "P2_1/m", "property": "phonon spectrum", "method": {"name": "harmonic phonons by finite displacements in r²SCAN+rVV10", "program": "The DFT code for the forces and phonopy 4.13 for the interpolation, with our own scripts for the force constants and sums", "known_error": "In our tests on crystals that r²SCAN makes metals without moments, the entropy at 298 K was typically 2% from the measured one and at worst 13% too low (13 crystals), the highest optical frequency at Γ, without any longitudinal shift, typically 4% and at worst 14% (14), and the zone's boundary wasn't tested."}, "notes": ["The force constants are from frozen waves at 8 distinct wavevectors, on a superlattice that is at least 9 Å across. The softest waves were calculated again with more k-points.", "The electrons are smeared by 0.15 eV, which weakens any anomaly that comes from the Fermi surface.", "On a superlattice under 10 Å across the displacements may be off by 5% or more, since it has few of the long waves on which they rest.", "The sums over the modes are given whether or not the crystal survives to each temperature, and leave out anharmonicity, thermal expansion and the electrons' part.", "The k-points can move a metal's low modes far: in our tests a denser mesh raised one by half in one metal, and made a large imaginary one real in another.", "An instability that the Fermi surface causes between the calculated wavevectors could be missed, as could a weak one to a uniform strain.", "The Debye temperature is that of a Debye spectrum with the same mean frequency, and can lie far from the usual one, which rests on the sound waves.", "The dispersion's lines are in the reciprocal axes of the conventional cell, and run from Γ up to the wave that doubles the primitive cell. A point with * is interpolated, which is least sure for the lowest branches, and can make a real mode imaginary. On a superlattice under 10 Å across, a low mode with * can be off by half or more, as one was in our test of HfVGe.", "Wavevectors q are in the reciprocal axes of the conventional cell.", "The values leave out spin–orbit coupling."], "caution": "Some of these results are doubtful; see the notes after them.", "structure": {"cell": {"a": 7.931, "b": 4.608, "c": 10.139, "beta": 107.24}, "sites": [["Ba", "2e", 0.1972, 0.25, 0.4019], ["Ba", "2e", 0.238, 0.25, 0.9672], ["Ga", "2e", 0.516, 0.25, 0.7381], ["Sn", "2e", 0.6724, 0.25, 0.3004], ["As", "2e", 0.8292, 0.25, 0.8263]], "relaxed_in": "r²SCAN+rVV10", "starting_structure": "a calculated one from the Alexandria database"}, "values": {"has_imaginary_modes": false, "highest_frequency_cm-1": 269, "optical_frequencies_at_gamma_cm-1": [45, 48, 49, 52, 57, 62, 68, 75, 76, 77, 82, 83, 87, 96, 98, 110, 112, 132, 134, 134, 134, 150, 151, 166, 170, 258, 264], "frequencies_at_zone_boundary_cm-1": {"q = (0, 0, 1/2)": [22, 33, 33, 35, 50, 51, 58, 59, 60, 63, 67, 70, 78, 79, 89, 89, 95, 99, 107, 112, 133, 133, 141, 143, 151, 153, 168, 170, 259, 264], "q = (1/2, 0, 0)": [25, 32, 33, 42, 43, 45, 55, 56, 70, 70, 76, 76, 77, 77, 84, 89, 94, 97, 108, 111, 132, 133, 133, 139, 150, 153, 167, 171, 263, 269], "q = (1/2, 0, 1/2)": [28, 35, 35, 42, 53, 55, 58, 60, 60, 63, 68, 75, 77, 80, 84, 87, 99, 99, 104, 109, 132, 133, 134, 140, 150, 152, 169, 170, 263, 268], "q = (1/2, 1/2, 1/2)": [43, 43, 54, 54, 61, 61, 64, 64, 72, 72, 79, 79, 87, 87, 92, 92, 98, 98, 108, 108, 131, 131, 146, 146, 151, 151, 170, 170, 251, 251], "q = (1/2, 1/2, 0)": [44, 44, 53, 53, 58, 58, 67, 67, 74, 74, 79, 79, 84, 84, 91, 91, 100, 100, 108, 108, 131, 131, 146, 146, 150, 150, 170, 170, 251, 251], "q = (0, 1/2, 1/2)": [49, 49, 58, 58, 62, 62, 64, 64, 69, 69, 78, 78, 89, 89, 96, 96, 97, 97, 101, 101, 131, 131, 147, 147, 150, 150, 169, 169, 253, 253], "q = (0, 1/2, 0)": [49, 49, 55, 55, 61, 61, 67, 67, 72, 72, 78, 78, 84, 84, 97, 97, 98, 98, 102, 102, 131, 131, 145, 145, 152, 152, 169, 169, 253, 253]}, "dispersion_cm-1": {"(ζ, 0, 0)": {"ζ = 0": [0, 0, 0, 45, 48, 49, 52, 57, 62, 68, 75, 76, 77, 82, 83, 87, 96, 98, 110, 112, 132, 134, 134, 134, 150, 151, 166, 170, 258, 264], "ζ = 1/4*": [17, 18, 32, 42, 46, 47, 51, 56, 65, 69, 76, 76, 77, 78, 80, 92, 95, 101, 104, 114, 132, 133, 134, 137, 150, 151, 167, 171, 260, 266], "ζ = 1/2": [25, 32, 33, 42, 43, 45, 55, 56, 70, 70, 76, 76, 77, 77, 84, 89, 94, 97, 108, 111, 132, 133, 133, 139, 150, 153, 167, 171, 263, 269]}, "(0, ζ, 0)": {"ζ = 0": [0, 0, 0, 45, 48, 49, 52, 57, 62, 68, 75, 76, 77, 82, 83, 87, 96, 98, 110, 112, 132, 134, 134, 134, 150, 151, 166, 170, 258, 264], "ζ = 1/4*": [32, 40, 47, 51, 55, 58, 60, 61, 66, 68, 78, 84, 86, 88, 88, 91, 93, 96, 103, 104, 131, 132, 140, 142, 148, 148, 169, 170, 254, 259], "ζ = 1/2": [49, 49, 55, 55, 61, 61, 67, 67, 72, 72, 78, 78, 84, 84, 97, 97, 98, 98, 102, 102, 131, 131, 145, 145, 152, 152, 169, 169, 253, 253]}, "(0, 0, ζ)": {"ζ = 0": [0, 0, 0, 45, 48, 49, 52, 57, 62, 68, 75, 76, 77, 82, 83, 87, 96, 98, 110, 112, 132, 134, 134, 134, 150, 151, 166, 170, 258, 264], "ζ = 1/4*": [13, 18, 27, 41, 45, 50, 57, 57, 61, 66, 72, 76, 77, 78, 86, 90, 92, 101, 106, 113, 132, 134, 137, 139, 150, 152, 167, 170, 258, 264], "ζ = 1/2": [22, 33, 33, 35, 50, 51, 58, 59, 60, 63, 67, 70, 78, 79, 89, 89, 95, 99, 107, 112, 133, 133, 141, 143, 151, 153, 168, 170, 259, 264]}}, "density_of_states": {"bin_width_cm-1": 20, "percent_of_modes": [0, 4, 17, 19, 20, 7, 9, 11, 7, 0, 0, 0, 5, 2]}, "mean_frequency_cm-1": 105, "mean_frequency_by_element_cm-1": {"Ba": 78, "Ga": 139, "Sn": 91, "As": 138}, "debye_temperature_of_the_mean_frequency_K": 201, "widest_gap_cm-1": 79, "branch_groups": [{"branches": 20, "range_cm-1": [0, 114], "kinetic_energy_percent": {"Ba": 54, "Sn": 23, "Ga": 15}}, {"branches": 6, "range_cm-1": [130, 154], "kinetic_energy_percent": {"As": 60, "Ba": 19, "Sn": 13}}, {"branches": 2, "range_cm-1": [166, 172], "kinetic_energy_percent": {"Ga": 68, "Sn": 29}}, {"branches": 2, "range_cm-1": [251, 269], "kinetic_energy_percent": {"Ga": 54, "As": 44}}], "zero_point_energy_meV_per_atom": 19.5, "vibrational_free_energy_meV_per_atom": {"50 K": 18, "100 K": 10, "200 K": -20, "298 K": -62, "600 K": -234, "1000 K": -523}, "vibrational_entropy_J_per_K_mol_atoms": {"50 K": 8.7, "100 K": 20.6, "200 K": 36.0, "298 K": 45.6, "600 K": 62.8, "1000 K": 75.5}, "isochoric_heat_capacity_J_per_K_mol_atoms": {"50 K": 13.5, "100 K": 20.3, "200 K": 23.5, "298 K": 24.3, "600 K": 24.8, "1000 K": 24.9}, "isochoric_specific_heat_at_298_K_J_per_g_K": 0.226, "mean_on_site_force_constant_N_per_m": {"Ba": 57, "Ga": 99, "Sn": 70, "As": 100}, "rms_displacement_along_one_axis_at_298_K_Å": {"Ba": 0.121, "Ga": 0.119, "Sn": 0.118, "As": 0.116}, "rms_displacement_along_one_axis_at_0_K_Å": {"Ba": 0.043, "Ga": 0.048, "Sn": 0.044, "As": 0.046}, "rms_displacement_by_axis_at_298_K_Å": {"Ba": {"a": 0.136, "b": 0.113, "c": 0.115}, "Ga": {"a": 0.117, "b": 0.111, "c": 0.131}, "Sn": {"a": 0.122, "b": 0.103, "c": 0.133}, "As": {"a": 0.117, "b": 0.114, "c": 0.122}}}, "ground_state": {"method": "r²SCAN+rVV10", "program": "dft", "energy_above_hull_meV_per_atom": 38, "magnetic_order": "none"}, "notes_on_the_results": {"notes": ["The zone's boundary is listed only where a wave doubles the cell. The softest mode there has 41% of its kinetic energy on Ba, 25% on Sn, 18% on As and 17% on Ga, and moves the atoms mostly along a.", "It's calculated as a metal, without LO–TO splitting, so if the real crystal has a gap, the top of each band of modes may be too low.", "The remaining notes are on the crystal's structure and ground state.", "The ground state's bands, in r²SCAN+rVV10, touch or overlap only slightly, and that functional can close a real gap."]}, "run_times": {"this_property": ["r²SCAN+rVV10 single point, 104 runs: from 12 s (10 atoms, 192 k-points) to 2.9 min (20 atoms, 192 k-points) on 16 vCPUs, summing to 1.7 h.", "phonopy, phonon spectrum and thermal properties from given force constants (10 atoms): 2 s on 4 vCPUs (AMD EPYC).", "phonopy, phonon density of states from given force constants (10 atoms): 2 s on 4 vCPUs (AMD EPYC).", "phonopy, phonon dispersion from given force constants (10 atoms): 2 s on 4 vCPUs (AMD EPYC).", "Together these used 27 vCPU-hours."]}}